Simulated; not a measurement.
{"formula": "Ba6Sb2NSe", "space_group": "P2_1/c", "property": "Bader charges", "method": {"name": "r²SCAN+rVV10, with Bader's analysis of the density", "program": "our DFT code", "known_error": "In our tests on over 100 crystals, our DFT code's and VASP's mean charges of an element differed by 0.01 e in the median, and by about 0.3 e at most, in perchlorates, where our DFT code's match a calculation with all the electrons."}, "notes": ["A Bader charge is not an oxidation state: in a salt it's usually smaller, and in an alloy it also counts how the atoms share the space.", "Our own script averages the atoms' charges, and gives any maximum of the density on a bond between two like atoms of a non-metal or metalloid to those atoms.", "Electrons between the atoms, as in an electride, count as an atom's unless the density has a maximum there.", "The values leave out spin–orbit coupling."], "caution": "The crystal's structure or ground state is in some doubt; see the notes after the results.", "values": {"mean_charges_e": {"Ba": 1.21, "Sb": -1.96, "N": -1.89, "Se": -1.49}, "mean_basin_volumes_Å3": {"Ba": 32.4, "Sb": 61.0, "N": 21.4, "Se": 40.6}}, "structure": {"cell": {"a": 7.645, "b": 8.736, "c": 13.674, "beta": 124.06}, "sites": [["Ba", "4e", 0.1124, 0.2132, 0.4481], ["Ba", "4e", 0.2479, 0.6739, 0.45], ["Ba", "4e", 0.3292, 0.0328, 0.2292], ["Sb", "4e", 0.2061, 0.0892, 0.7482], ["N", "2a", 0, 0, 0], ["Se", "2d", 0.5, 0, 0.5]], "relaxed_in": "r²SCAN+rVV10", "starting_structure": "a calculated one from the Alexandria database"}, "ground_state": {"method": "r²SCAN+rVV10", "program": "our DFT code", "energy_above_hull_meV_per_atom": 100, "magnetic_order": "ferromagnetic", "kind_of_order_is_decided_in_this_method": false}, "notes_on_the_results": {"notes": ["The remaining notes are on the crystal's structure and ground state.", "The magnetic order is undecided, since a rougher run with opposed spins, which are slight within the atomic spheres, ended near or below parallel spins and wasn't followed up. DFT often gives a metal weak moments that the real one lacks, so this one's may not be real."]}, "run_times": {"this_property": ["Our DFT code, r²SCAN+rVV10 single point with Bader charges (20 atoms, 120 k-points, spin-polarised): 2.9 min on 16 vCPUs (Intel Xeon)."]}}